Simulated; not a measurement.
{"formula": "BaMg2Ge2", "space_group": "P4/nmm", "property": "relaxed structure and formation energy", "method": {"name": "r²SCAN", "program": "dft", "known_error": "On alloys and other crystals with few anions or none in our tests, it missed measured formation enthalpies by 0.05 eV per atom and volumes by 1.5% on average. Its competing phases and elements may have used any of our builds. Put on one zero, their energies agreed within 0.13 meV per atom in nine of ten, but about one magnetic run in fifty ended in another state."}, "notes": ["A learned potential took the relaxation's first steps, and DFT finished it. No distortion of lower symmetry was looked for, except any that an order of spins or orbitals brings, so the crystal may be unstable against one.", "The hull is built from a list of measured and predicted phases of these elements, in the same method. Most of those were relaxed by a learned potential and then loosely by DFT, which in a few left the potential's cell as it was.", "The states at the Fermi level are averaged over about 0.1 eV.", "A label such as Mg1 counts that element's sites, in the structure's order.", "The formation energy is relative to bcc Ba, hcp Mg and diamond Ge."], "values": {"formation_energy_eV_per_atom": -0.523, "energy_above_hull_meV_per_atom": 34, "cohesive_energy_eV_per_atom": 3.17, "band_gap_eV": 0.0, "states_at_fermi_level_per_eV_per_atom": 0.25, "unenhanced_sommerfeld_coefficient_mJ_per_K2_per_mol_of_atoms": 0.59, "density_g_per_cm3": 4.44, "volume_Å3_per_atom": 24.77, "magnetic_order": "none", "dimensions_of_bonding": 3, "is_polar": false, "nearest_neighbours_Å": {"Mg–Ge": 2.69, "Ba–Mg": 3.56}, "neighbours": {"Ba": "8 Mg (4 at 3.56 and 4 at 3.71 Å) and 8 Ge (4 at 3.57 and 4 at 3.64 Å)", "Mg1": "4 Ge at 2.79 Å, 4 Mg at 3.30 Å and 4 Ba at 3.71 Å", "Mg2": "5 Ge (1 at 2.69 and 4 at 2.76 Å) and 4 Ba at 3.56 Å", "Ge1": "4 Mg at 2.76 Å, 4 Ge at 3.30 Å and 4 Ba at 3.64 Å", "Ge2": "5 Mg (1 at 2.69 and 4 at 2.79 Å) and 4 Ba at 3.57 Å"}, "lowest_mixture_of_other_formulas": [{"formula": "Ba2Mg3Ge4", "space_group": "C2/m", "share_of_atoms": 0.45, "formation_energy_eV_per_atom": -0.562, "structure_is_by_analogy": true}, {"formula": "BaMg4Ge3", "space_group": "P4/mmm", "share_of_atoms": 0.4, "formation_energy_eV_per_atom": -0.486, "structure_is_from": "the Materials Project"}, {"formula": "BaMgGe", "space_group": "P4/nmm", "share_of_atoms": 0.15, "formation_energy_eV_per_atom": -0.643, "structure_is_from": "the Materials Project"}], "energy_above_that_mixture_meV_per_atom": 21}, "measured": ["Measured on BaMg2Ge2 (I4/mmm): volume 24.71 Å³/atom (diffraction)."], "structure": {"origin_choice": 2, "cell": {"a": 4.666, "c": 11.38}, "sites": [["Ba", "2c", 0.25, 0.25, 0.254], ["Mg", "2a", 0.75, 0.25, 0], ["Mg", "2c", 0.25, 0.25, 0.6295], ["Ge", "2b", 0.75, 0.25, 0.5], ["Ge", "2c", 0.25, 0.25, 0.8659]], "relaxed_in": "r²SCAN", "before_relaxation": {"source": "a guess, made by putting other elements into another crystal's structure, and relaxing or resizing it with learned potentials", "space_group": "P4/nmm", "origin_choice": 2, "cell": {"a": 4.671, "c": 11.305}, "sites": [["Ba", "2c", 0.25, 0.25, 0.252], ["Mg", "2a", 0.75, 0.25, 0], ["Mg", "2c", 0.25, 0.25, 0.6286], ["Ge", "2b", 0.75, 0.25, 0.5], ["Ge", "2c", 0.25, 0.25, 0.8665]]}}, "notes_on_the_results": {"notes": ["The crystal lies 34 meV per atom above another structure of this formula, a measured one (COD 7222655) in space group I4/mmm. That structure has a formation energy of −0.556 eV per atom and 24.6 Å³ per atom, and is listed with 5 atoms in its primitive cell. On its own mesh of k-points, that structure's gap is zero in r²SCAN.", "The relaxed crystal is itself among the listed phases, one built by analogy with a form of BaMg₂Pb₂.", "No moments survive from a start with parallel spins.", "It has no gap, as the valence and conduction bands overlap, by at least 0.68 eV."]}, "run_times": {"relaxation_and_ground_state": ["The learned potential PET-MAD, first guess at the structure, which DFT may not use (10 atoms): 11 s on 4 vCPUs (Intel Xeon).", "r²SCAN single point, 4 runs (10 atoms): from 7 s (36 k-points, spin-polarised) to 19 s (384 k-points) on 4 vCPUs, summing to 47 s.", "r²SCAN relaxation (10 atoms, 144 k-points, 5 steps): 23 s on 4 vCPUs (Intel Xeon).", "r²SCAN single point with band energies, 2 runs (10 atoms, 196 k-points): 7 s (bands at 101 k-points) and 23 s (bands at 289 k-points) on 16 vCPUs (Intel Xeon).", "r²SCAN single point with band energies, 2 runs (10 atoms, 196 k-points): 13 s (bands at 25 k-points) and 23 s (bands at 35 k-points) on 4 vCPUs (Intel Xeon).", "Together these used 16 vCPU-minutes."]}}